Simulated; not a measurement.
{"formula": "C7H7LiO4", "space_group": "P2_1/c", "property": "doping limits", "method": {"name": "r²SCAN+rVV10 supercells of the charged native defects, at one k-point, corrected for their size, and set against HSE06's band edges", "program": "VASP 6.6.1, with our DFT code for the band edges and the permittivity, and pydefect 0.10.1 for the correction", "known_error": "Where two crystals' limits differed by 0.75 eV or more, the one with the lower value had reached the higher measured carrier density in 26 of 26 p-type pairs, mostly against three oxides, and 36 of 47 n-type ones, and in wide gaps the limits can be too hopeful by 0.7 eV or more."}, "notes": ["A limit is the Fermi level at which the first of these native defects costs nothing, and says nothing of whether a dopant dissolves or is shallow.", "The remaining notes are on the crystal's structure and ground state.", "The gap in r²SCAN+rVV10 is typically 20 to 30% too narrow, by our tests."], "caution": "Some of these results are doubtful; see the notes after them.", "structure": {"cell": {"a": 12.871, "b": 4.673, "c": 12.708, "beta": 109.86}, "sites": [["Li", "4e", 0.0037, 0.0501, 0.3523], ["H", "4e", 0.0959, -0.0215, 0.8491], ["H", "4e", 0.142, 0.2192, 0.7897], ["H", "4e", 0.1816, 0.6048, 0.7142], ["H", "4e", 0.2864, 0.5833, 0.4201], ["H", "4e", 0.3888, 0.0628, 0.7808], ["H", "4e", 0.4401, 0.2303, 0.4696], ["H", "4e", 0.488, -0.034, 0.6497], ["C", "4e", 0.1549, 0.7183, 0.5386], ["C", "4e", 0.2509, 0.5212, 0.5711], ["C", "4e", 0.2837, 0.118, 0.1757], ["C", "4e", 0.309, 0.0347, 0.9982], ["C", "4e", 0.3673, 0.177, 0.7019], ["C", "4e", 0.3949, 0.2298, 0.0261], ["C", "4e", 0.4224, 0.1235, 0.6274], ["O", "4e", 0.0737, 0.1379, 0.7946], ["O", "4e", 0.1136, 0.7035, 0.938], ["O", "4e", 0.1165, 0.7061, 0.1145], ["O", "4e", 0.2353, 0.0538, 0.2519]], "relaxed_in": "r²SCAN+rVV10", "starting_structure": "a measured one from the Crystallography Open Database"}, "values": {"host_band_gap_eV": 4.26, "p_type_limit_above_valence_band_eV": null, "n_type_limit_below_conduction_band_eV": 0.34, "growth_for_these_limits": "the only one that competing phases leave", "are_only_lower_bounds": true}, "ground_state": {"method": "r²SCAN+rVV10", "program": "our DFT code", "energy_above_hull_meV_per_atom": 133, "magnetic_order": "none"}, "notes_on_the_results": {"notes": ["The limits are from vacancies of Li, H, C and O; the vacancies of whole H₂O and C₇H₅O₃ groups; interstitial Li, H, C and O; the antisites Li on H, Li on C, Li on O, H on Li, H on C, H on O, C on Li, C on H, C on O, O on Li, O on H and O on C. Of the sites of H, C and O, only three each were calculated. Net charges are in brackets, with any spin. The elements' usual charges are no guide here, so each is taken with its electrons paired at growing charges of both signs, up to one that is too great for it, and beyond 4 only as far as its ions' full charges lead. One that involves only Li keeps its usual charge, though. Unpaired electrons are tried where one of those states has a level for them. A listed state needn't be the defect's stable one anywhere in the gap, and at a high charge may include carriers that the host traps beside it. A defect that rebuilds its bonds in a way that wasn't calculated may cost less, which would make a limit too hopeful. No group was calculated as an interstitial. The supercell has 152 atoms, and its images lie 9.3 Å apart. There, at one mean-value k-point, away from Γ, VASP relaxed 383 defect structures with PBEsol, and then, with r²SCAN+rVV10, each defect's best at each charge that it held. A relaxation stops, often at its first step in the second functional, once it is predicted to gain under 4 meV more in the first or 8 meV in the second, and that gain is counted. One that runs out of steps may have up to 50 meV left. The size correction (after Kumagai and Oba) uses a static permittivity of 3.3 to 4.3 by axis.", "Aligned by the mean electrostatic potential, HSE06's valence-band top lies 0.41 eV below r²SCAN+rVV10's, and its conduction-band bottom 0.40 eV above r²SCAN+rVV10's, whose gap is 3.45 eV with the supercell's settings. The chemical potentials are bounded by the crystal's competing phases, calculated in our DFT code with r²SCAN+rVV10 at 0 K, and by H₂ and O₂ at 1000 K and 1 bar, with free energies from CODATA and the NIST-JANAF tables. Any lower form of its own formula is ignored. These energies put the crystal 133 meV per atom above its competing phases of other formulas, so it is taken as level with them, which narrows the chemical potentials' range or fixes them. No growth is in equilibrium with so unstable a crystal. Its own atoms' chemical potentials are on average 0.13 eV higher than those that are used, and one element's may be many times that, which could shift a limit either way.", "p-type limit: not settled, since a calculation gave no energy for O on Li (+), which might pin first. The structures that did settle put it at 2.76 eV or more, counted from the valence-band top into the gap. With the Fermi level at that value, the C₇H₅O₃ vacancy (+) costs nothing. This is with chemical potentials, counted from the elements at 0 K, of −2.31 eV for Li, −0.32 eV for H, 0.00 eV for C and −2.56 eV for O, in equilibrium with elemental C, solid CH₄ from the Materials Project, solid H₂O from the Materials Project and solid Li₂CO₃ from the Materials Project. By these energies the crystal can't form from H₂ and O₂ at 1000 K and 1 bar (−0.71 eV for H and −1.10 eV for O).", "In that growth, with the Fermi level at the valence-band top, the formation energies, in the order in which the donors would pin it, are −2.76 eV for the C₇H₅O₃ vacancy (+), −1.01 eV for H on O (+), −0.97 eV for interstitial Li (+), −0.77 eV for interstitial H (+), −0.34 eV for Li on C (+), −0.04 eV for Li on O (+), 0.52 eV for O on C (2+), 0.53 eV for the C vacancy (+, spin 1/2), 1.62 eV for Li on O (2+, spin 1/2), 2.18 eV for the C vacancy (2+), 1.19 eV for H on C (+), 3.02 eV for C on H (2+, spin 1/2), 1.54 eV for O on H (+), 4.62 eV for C on H (3+), 1.73 eV for O on C (+, spin 1/2), 3.56 eV for interstitial C (2+), 2.47 eV for C on H (+), 2.58 eV for interstitial C (+, spin 1/2), 2.61 eV for the H vacancy (+), 6.15 eV for C on O (2+), 3.70 eV for C on Li (+) and 4.44 eV for C on O (+, spin 1/2). Where a defect costs more at a greater charge, by these energies it never takes that charge with the Fermi level in the gap. For a lower form of interstitial C (2+), a lower form of Li on O (+), Li on O (3+), a lower form of H on C (+), C on Li (3+), C on Li (2+) and a lower form of C on O (2+) there is only a rough estimate from PBEsol, by which each would pin the Fermi level later. Around the C₇H₅O₃ vacancy (+), its 7 nearest H (at first 3.39 to 3.88 Å away) move by up to 0.1 Å outwards and 0.3 Å inwards, its 3 nearest C (at first 3.65 to 3.83 Å away) move about 0.05 Å inwards, and its 3 nearest O (at first 3.73 to 3.97 Å away) move about 0.1 Å inwards, counted from where the group's middle was.", "n-type limit: 0.34 eV, counted from the conduction-band bottom into the gap. With the Fermi level there, the Li vacancy (−) costs nothing. This is in the same growth.", "In that growth, with the Fermi level at the conduction-band bottom, the formation energies, in the order in which the acceptors would pin it, are −0.34 eV for the Li vacancy (−), −0.24 eV for H on C (−), −0.16 eV for the H vacancy (−), −0.12 eV for O on H (−), −0.05 eV for interstitial H (−), 0.16 eV for the C vacancy (2−), 0.31 eV for interstitial O (2−), 1.40 eV for interstitial C (2−), 0.90 eV for H on Li (−, spin 1/2), 1.95 eV for H on Li (2−), 1.01 eV for the C vacancy (−, spin 1/2), 1.19 eV for Li on C (−), 2.67 eV for C on O (2−), 1.46 eV for O on C (−, spin 1/2), 3.03 eV for O on C (2−), 1.64 eV for interstitial C (−, spin 1/2), 1.65 eV for interstitial O (−, spin 1/2), 1.67 eV for H on O (−), 3.73 eV for the O vacancy (2−), 4.01 eV for C on H (2−, spin 1/2), 6.15 eV for C on H (3−), 2.28 eV for the O vacancy (−, spin 1/2), 2.65 eV for Li on O (−, spin 1), 3.15 eV for C on O (−, spin 1/2), 4.03 eV for O on Li (−), 4.04 eV for C on H (−, spin 1) and 6.07 eV for C on Li (−). Where a defect costs more at a greater charge, by these energies it never takes that charge with the Fermi level in the gap. For a lower form of interstitial C (2−), a lower form of Li on C (−), Li on C (3−), a lower form of H on O (−), a lower form of C on Li (−), a lower form of C on H (−, spin 1) and a lower form of C on O (2−) there is only a rough estimate from PBEsol, by which each would pin the Fermi level later. Around the Li vacancy (−), its 4 nearest O (at first 1.88 to 2.00 Å away) move about 0.15 Å outwards.", "HSE06 often falls short in a gap this wide. DD-RSH-CAM, a hybrid whose exact exchange follows the crystal's screening in r²SCAN, puts the band edges 6.2 eV apart, by our DFT code and without spin–orbit coupling. In oxides that is often 0.5 eV or more too wide. With its edges in place of HSE06's, the same defects would give an n-type limit of 1.21 eV. In our tests on four oxides and nitrides, published n-type limits lay within about 0.2 eV of DD-RSH-CAM's, and three p-type ones between the two hybrids'.", "The H vacancy (3+), the H vacancy (2+), the C vacancy (4+), the C vacancy (3+), the O vacancy (2+), the O vacancy (+), the H₂O vacancy (2+), the H₂O vacancy (+), the C₇H₅O₃ vacancy (3+), the C₇H₅O₃ vacancy (2+), interstitial H (3+), interstitial H (2+), interstitial C (4+), interstitial C (3+), interstitial O (2+), interstitial O (+), Li on H (2+), Li on H (+), Li on C (3+), Li on C (2+), H on Li (2+), H on Li (+), H on C (3+), H on C (2+), H on O (3+), H on O (2+), C on O (4+), C on O (3+), O on Li (3+), O on Li (2+), O on H (3+), O on H (2+), O on C (4+) and O on C (3+) are left out, since each doesn't hold that charge here, and takes electrons from the valence band or from distant atoms. The H vacancy (3−), the H vacancy (2−), the C vacancy (4−), the C vacancy (3−), the O vacancy (4−), the O vacancy (3−), the H₂O vacancy (2−), the H₂O vacancy (−), the C₇H₅O₃ vacancy (−), interstitial H (3−), interstitial H (2−), interstitial C (4−), interstitial C (3−), interstitial O (4−), interstitial O (3−), Li on H (2−), Li on H (−), Li on O (3−), Li on O (2−), H on Li (4−), H on C (3−), H on C (2−), H on O (3−), C on Li (3−), C on O (4−), C on O (3−), O on Li (3−), O on Li (2−), O on H (3−), O on H (2−), O on C (4−) and O on C (3−) are left out, since each doesn't hold that charge here, and gives electrons to the conduction band or to distant atoms. H on O (2−) and C on Li (2−) are left out, since each gave no energy, so a limit may in truth lie deeper in the gap. Whether a defect holds a charge was tested only in PBEsol or r²SCAN, so a state that is left out might be held with the Fermi level between r²SCAN's band edge and HSE06's. The n-type limit lies beyond r²SCAN's own band edge, so such a state could pin the Fermi level sooner. One of the runs for each of the O vacancy (2+), interstitial H (+), interstitial C (2+), interstitial C (4+), Li on H (2+), Li on C (+), Li on C (3+), Li on O (3+), H on C (+), H on C (3+), H on O (3+), C on O (2+), O on Li (3+), O on H (+), O on C (2+), the C vacancy (2−), the C vacancy (4−), interstitial C (2−), interstitial O (2−), Li on C (3−), H on O (−), C on H (−, spin 1), C on H (3−) and O on C (4−) gave no usable energy, so a cheaper form may have been missed. A hole or an electron in a wide orbital that is made of a band's own states is taken to move with that band's edge from r²SCAN to HSE06. The formation energies above include that change, which is 0.82 eV for the C vacancy (2+), 0.82 eV for C on H (3+), 0.41 eV for C on H (2+, spin 1/2), 0.82 eV for C on O (2+), 0.81 eV for the O vacancy (2−), 0.81 eV for Li on O (−, spin 1), 0.81 eV for H on Li (2−), 0.40 eV for H on Li (−, spin 1/2), 0.81 eV for C on H (3−) and 0.81 eV for O on C (2−).", "A self-trapped electron in the perfect crystal, which isn't counted here, costs nothing with the Fermi level perhaps 0.39 eV below the conduction-band bottom, so by this method it pins the Fermi level there first."]}, "run_times": {"this_property": ["Our DFT code, r²SCAN single point, 2 runs (76 atoms): 10 s (16 k-points) and 19 s (60 k-points) on 16 vCPUs (AMD EPYC).", "Our DFT code, r²SCAN single point with band energies, 3 runs (76 atoms): from 11 s (16 k-points, bands at 5 k-points) to 23 s (16 k-points, bands at 55 k-points) on 16 vCPUs (AMD EPYC), summing to 52 s.", "Our DFT code, HSE06 single point (76 atoms, 12 k-points): 2.0 min on 32 vCPUs (AMD EPYC).", "Our DFT code, r²SCAN DFPT Γ-point phonons, permittivity and Born charges with their ground state (76 atoms, 16 k-points, further k-points of its own for the field's response): 4.2 min on 16 vCPUs (AMD EPYC).", "pydefect, finite-size charge corrections, 395 runs: 2 to 11 s each on 4 vCPUs, summing to 19 min.", "Our DFT code, r²SCAN DFPT permittivity and Born charges with their ground state (76 atoms, 16 k-points, further k-points of its own for the field's response): 46 s on 16 vCPUs (AMD EPYC).", "Our DFT code, RPA@r²SCAN dielectric matrix at one q-point with its ground state (76 atoms, 2 k-points, 2,999 empty bands, 100 eV screening cutoff): 6.3 min on 16 vCPUs (AMD EPYC).", "Our DFT code, DD-RSH-CAM single point (76 atoms, 12 k-points): 3.0 min on 32 vCPUs (AMD EPYC).", "Its runs, timed or not, include those on the perfect crystal, and any on an element, but not those behind its hull of competing phases."]}}